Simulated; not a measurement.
{"material": "amorphous Zr₈₆Ba₁₄ oxide", "nominal_atomic_percent": {"Ba": 4.9, "O": 65.03, "Zr": 30.07}, "how_its_cells_were_made": "The learned potential PET-MAD-S 1.6 cooled 6 melts of about 100 atoms (starting temperature 3800 to 4300 K) at 84 to 250 K/ps, with its pressure corrected to DFT's, to 45% of their starting temperature, and then to 300 K in a few ps. VASP, in r²SCAN+rVV10 without spin, then relaxed each glass's atoms and volume at 0 K. Springs kept the hot anions from pairing. So fast a quench leaves more disorder than a real glass has, and the composition may really crystallise or unmix.", "cells": 6, "density": {"method": "The volume that VASP's r²SCAN+rVV10 gave after the learned potential's quench.", "known_error": "It was 4% from the measured density (root mean square) in 45 oxide glasses and dense films.", "g_per_cm3": 5.38}, "thermal_conductivity": {"method": "Calculated by the harmonic theory of Allen and Feldman, in r²SCAN+rVV10 without spin, by our plane-wave PAW DFT code. That relaxed each cell's atoms again at its volume, to 0.003 eV/Å, and found its force constants by perturbation theory, at 500 eV and Γ. They were interpolated to 4×4×4 wavevectors, with the long-ranged forces of the Born charges. A mode's diffusivity sums its couplings to the others by the heat flux, and we gave that sum's delta function a Gaussian's standard deviation of 1.1 meV, which is four spacings of the lower half of the modes. The modes have Bose–Einstein statistics, and the structure is frozen at every temperature. Anharmonicity, the long free paths of sound waves, any electrons' heat and a film's interfaces are left out.", "known_error": "It usually reads low, and it failed its check on films. For about 55 bulk oxide glasses at room temperature, it gave a median 0.8 of the measured value, and 0.65 to 1.1 for eight in ten. About a quarter of those were measured as diffusivities, which we multiplied by our own heat capacities. For 19 oxide and nitride films the median was 0.8 too, but that range was 0.5 to 1.6, and it predicted the changes between one laboratory's films no better than assuming none. In–Zn and In–Ga–Zn oxides read 0.45 to 0.75, and no oxide of Hf or Zr could be checked. Other temperatures are nearly unchecked, and the cold values can be much lower still, as Si₃N₄'s was at 100 K.", "numerical_tests": "In tests on three to fourteen oxide cells each, other k-points, a higher cutoff or HSE06 moved the value at 300 K by under 2%. Twice the atoms moved Al₂O₃'s by 2%, and SiO₂'s by −1 ± 8%. VASP's force constants, with our own sum, agreed within 3% in two cells.", "at_300_k_w_per_m_k": 0.852, "its_standard_error_over_the_cells": 0.01, "by_cell_at_300_k_w_per_m_k": {"1": 0.858, "2": 0.845, "3": 0.878, "4": 0.83, "5": 0.889, "6": 0.809}, "thermal_diffusivity_at_300_k_mm2_per_s": 0.366, "by_temperature_w_per_m_k": {"100 K": 0.421, "150 K": 0.59, "200 K": 0.711, "250 K": 0.794, "300 K": 0.852, "400 K": 0.922, "500 K": 0.96, "600 K": 0.982}}, "minimum_thermal_conductivity": {"method": "Cahill and Pohl's formula, for comparison, with the speeds of sound from Voigt's averages of VASP's r²SCAN+rVV10 elastic constants. For those a learned potential proposed how the ions follow a strain.", "known_error": "For about 75 oxides and nitrides, the value at 300 K was a median 1.0 times the measured one, and 0.7 to 1.6 for eight in ten. Such cells' Young's moduli average about a fifth under the measured ones, so the speeds are probably a tenth low.", "longitudinal_and_transverse_speeds_km_per_s": [5.47, 2.79], "at_300_k_w_per_m_k": 0.94, "at_high_temperature_w_per_m_k": 1.1}, "thermodynamics": {"method": "Our harmonic sums over the same r²SCAN+rVV10 modes of our DFT code, at constant volume.", "known_error": "They weren't checked against measurements. They leave out anharmonicity, expansion, the glass transition and the configurational entropy.", "heat_capacity_j_per_g_k": {"100 K": 0.178, "150 K": 0.271, "200 K": 0.343, "250 K": 0.395, "300 K": 0.432, "400 K": 0.479, "500 K": 0.504, "600 K": 0.52}, "vibrational_entropy_at_300_k_j_per_k_and_mole_of_atoms": 20.3, "zero_point_energy_mev_per_atom": 65.0}, "vibrations": {"method": "Our sums over the same harmonic r²SCAN+rVV10 modes and Allen–Feldman diffusivities of our DFT code, with the cells pooled. A participation ratio is 1 where all atoms share a mode's energy equally.", "known_error": "They weren't checked against measurements. In four cells of various glasses, VASP's wavenumbers agreed within about 5 cm⁻¹ (root mean square). So small a cell describes the lowest band poorly, and overstates a localised mode's participation ratio.", "columns": ["per cent of the modes", "their mean diffusivity in mm²/s", "per cent of the conductivity at 300 K", "their mean participation ratio at Γ", "per cent of the infrared intensity at Γ, by the Born charges of every cell"], "by_wavenumber_per_cm": {"0 to 50": [1.9, 0.812, 5.4, 0.1, 0.1], "50 to 100": [7.3, 0.507, 12.9, 0.19, 0.9], "100 to 150": [8.8, 0.474, 14.2, 0.32, 1.8], "150 to 200": [9.3, 0.412, 12.8, 0.38, 3.8], "200 to 250": [9.2, 0.36, 10.7, 0.41, 6.8], "250 to 300": [8.8, 0.328, 8.9, 0.42, 9.6], "300 to 350": [8.2, 0.303, 7.2, 0.41, 15.4], "350 to 400": [7.5, 0.311, 6.4, 0.4, 16.0], "400 to 450": [7.8, 0.31, 6.1, 0.39, 13.8], "450 to 500": [7.3, 0.295, 5.0, 0.35, 11.3], "500 to 550": [6.7, 0.277, 4.0, 0.32, 8.1], "550 to 600": [5.3, 0.265, 2.8, 0.29, 6.5], "600 to 650": [2.6, 0.194, 0.9, 0.27, 1.7], "650 to 700": [3.5, 0.265, 1.5, 0.28, 1.5], "700 to 750": [3.4, 0.225, 1.1, 0.22, 1.2], "750 to 800": [1.8, 0.123, 0.3, 0.11, 0.9], "800 to 850": [0.5, 0.085, 0.0, 0.07, 0.4]}}, "dielectric_response": {"method": "Perturbation theory in r²SCAN+rVV10 by our DFT code, on a shifted 2×2×2 mesh, with the ions' part from the harmonic modes at Γ. One soft mode can dominate that part in a cell, so these are medians over every cell.", "known_error": "These weren't themselves checked against measurements. In 356 oxide cells both constants were a median 2% above those of a method in VASP, whose static constant erred by about 25% against measured oxides. That one was 1.6 to 1.8 times too high for five of nine films with much La or Zr, and only 0.4 to 0.6 of the four highest measured constants, those of Nb₂O₅, SrTa₂O₆, LaLuO₃ and a bismuth borate.", "electronic_dielectric_constant": 4.37, "static_dielectric_constant": 21.8, "mean_born_charges_e": {"Ba": 2.89, "O": -2.54, "Zr": 5.01}}, "notes_on_the_results": {"remarks": ["1 of the 6 melts showed Bragg peaks at first, and ended amorphous only when cooled again, faster."]}, "run_times": ["r²SCAN+rVV10 relaxation, perturbation theory with a field and Allen–Feldman sums in our DFT code, 6 runs (100 atoms): 461 to 669 s each on 16 vCPUs (AMD EPYC)."]}